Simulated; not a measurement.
{"formula": "BaNiSn", "space_group": "P2_1/c", "property": "relaxed structure and formation energy", "method": {"name": "r²SCAN", "program": "dft", "known_error": "On alloys and other crystals with few anions or none in our tests, it missed measured formation enthalpies by 0.05 eV per atom and volumes by 1.5% on average. Its competing phases and elements may have used any of our builds. Put on one zero, their energies agreed within 0.13 meV per atom in nine of ten, but about one magnetic run in fifty ended in another state."}, "notes": ["A learned potential took the relaxation's first steps, and DFT finished it. No distortion of lower symmetry was looked for, except any that an order of spins or orbitals brings, so the crystal may be unstable against one.", "The values with spin–orbit coupling rest on a further run, with no atom moved. All the others leave it out.", "The hull is built from a list of measured and predicted phases of these elements, in the same method. Most of those were relaxed by a learned potential and then loosely by DFT, which in a few left the potential's cell as it was.", "In our tests the cohesive energies of 22 transition metals missed by 0.4 eV per atom on average, and a compound carries its elements' errors in proportion.", "The states at the Fermi level are averaged over about 0.1 eV.", "The formation energy is relative to bcc Ba, ferromagnetic fcc Ni and grey Sn.", "r²SCAN puts grey tin, the reference for Sn, about 0.1 eV per atom too far below white tin, the metal (against the real difference in Mehl et al., arXiv:2010.07168). So a metal's formation energy can be about 0.1 eV too high for each Sn atom, as our fit to measured intermetallics also finds, with a wide scatter. That changes its energy above the hull only where elemental Sn is a competing phase."], "values": {"formation_energy_eV_per_atom": -0.499, "energy_above_hull_meV_per_atom": 65, "cohesive_energy_eV_per_atom": 3.82, "band_gap_eV": 0.0, "states_at_fermi_level_per_eV_per_atom": 0.32, "unenhanced_sommerfeld_coefficient_mJ_per_K2_per_mol_of_atoms": 0.76, "density_g_per_cm3": 6.32, "volume_Å3_per_atom": 27.57, "magnetic_order": "none", "formation_energy_with_spin_orbit_eV_per_atom": -0.501, "band_gap_with_spin_orbit_eV": 0.0, "states_at_fermi_level_with_spin_orbit_per_eV_per_atom": 0.33, "dimensions_of_bonding": 3, "is_polar": false, "nearest_neighbours_Å": {"Ni–Sn": 2.52, "Ba–Ni": 2.97}, "neighbours": {"Ba": "4 Ni (1 at 2.97 and 3 at 3.46 to 3.57 Å) and 7 Sn at 3.64 to 3.73 Å", "Ni": "3 Sn (1 at 2.52 and 2 at 2.53 Å), 1 Ni at 2.58 Å and 4 Ba (1 at 2.97 and 3 at 3.46 to 3.57 Å)", "Sn": "3 Ni (1 at 2.52 and 2 at 2.53 Å) and 7 Ba at 3.64 to 3.73 Å"}, "lowest_mixture_of_other_formulas": [{"formula": "BaSn", "space_group": "Cmcm", "share_of_atoms": 0.667, "formation_energy_eV_per_atom": -0.846, "structure_is_from": "the Materials Project"}, {"formula": "Ni", "share_of_atoms": 0.333}], "energy_above_that_mixture_meV_per_atom": 65}, "structure": {"cell": {"a": 6.829, "b": 6.891, "c": 8.317, "beta": 122.3}, "sites": [["Ba", "4e", 0.1986, 0.1477, 0.4063], ["Ni", "4e", 0.3974, 0.599, 0.3444], ["Sn", "4e", 0.2952, 0.6484, 0.5923]], "relaxed_in": "r²SCAN", "before_relaxation": {"source": "a calculated one from the Alexandria database", "space_group": "P2_1/c", "cell": {"a": 6.886, "b": 6.947, "c": 8.352, "beta": 122.17}, "sites": [["Ba", "4e", 0.198, 0.1466, 0.4062], ["Ni", "4e", 0.3933, 0.5954, 0.341], ["Sn", "4e", 0.2913, 0.6476, 0.5908]]}}, "notes_on_the_results": {"notes": ["Another structure of this formula, one built by analogy with a form of BaNiGe, in space group Pnma, lies 14 meV per atom above the crystal.", "No lower state came from starting with parallel spins."]}, "run_times": {"relaxation_and_ground_state": ["The learned potential PET-OMat, first guess at the structure, which DFT may not use (12 atoms): 13 s on 4 vCPUs (AMD EPYC).", "r²SCAN single point, 2 runs (12 atoms): 17 s (96 k-points, light settings) and 22 s (30 k-points, spin-polarised) on 4 vCPUs (AMD EPYC).", "r²SCAN single point, 3 runs (12 atoms): from 11 s (96 k-points, spin-polarised, light settings) to 18 s (288 k-points) on 16 vCPUs (AMD EPYC), summing to 43 s.", "r²SCAN relaxation (12 atoms, 120 k-points, 6 steps): 17 s on 16 vCPUs (AMD EPYC).", "r²SCAN single point with band energies (12 atoms, 150 k-points, bands at 213 k-points): 25 s on 16 vCPUs (AMD EPYC).", "r²SCAN single point with density of states (12 atoms, 60 k-points, 480-point k-mesh for the density of states): 21 s on 16 vCPUs (AMD EPYC).", "r²SCAN+SOC single point with density of states (12 atoms, 60 k-points, 480-point k-mesh for the density of states): 58 s on 16 vCPUs (AMD EPYC).", "Together these used 47 vCPU-minutes."]}}